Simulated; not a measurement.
{"series": "Guests put into the same voids of amorphous Ru₇₀Ta₃₀, in which only the guest changes", "guest": "Ru", "host": "amorphous Ru₇₀Ta₃₀", "what": "One extra Ru atom, put in turn into each cell's roomiest void and the roomiest that lies 4.5 Å or more from that, and the lowest way that was found out of the place in which it comes to rest. That can be the site of a host atom, which it has pushed away. These are single hops, often uphill or with neighbours moving too, and not a path across the film.", "method": "Plane-wave PAW DFT in our DFT code, in neutral cells at the host's own lattice, with a Gaussian smearing of 0.1 eV and no vibrational terms. r²SCAN relaxed the atoms to about 0.025 eV/Å, and ran climbing-image elastic bands to 0.06, at the one k-point (¼, ¼, ¼) and without the program's default test that a top has only one unstable direction. Its energies are single points with a search for lower electronic states, on a shifted 2×2×2 mesh, with a smooth cutoff centred on 510 eV, and are extrapolated to no smearing. PBEsol and RPBE have the same structures, scaled to the host's volume in that functional, with no relaxation or search of their own, so a very low barrier can come out negative. They start from r²SCAN's state, or for a foreign guest from V to Ni afresh, with a moment on it.", "search": "The learned potential PET-MAD-S 1.6 let the guest fall, up to six times, to any lower state that it found within 2 Å or behind a barrier under 0.3 eV. It then pulled it in up to 16 directions until it rested in a well 2 Å or more away, and relaxed up to six of those paths. r²SCAN ran up to four of the lowest. From r²SCAN's start, another learned potential then made bands to up to 32 points around the guest, and r²SCAN ran up to three of the lowest. Where r²SCAN met a lower start, both searches proposed again from there, for up to six rounds in all. r²SCAN's lowest band from the last start that moves the guest 1.8 Å or more is given, with any that ends in a well preferred.", "definitions": "The solution energy is the cell's with the guest, less the host's and that of an atom of the guest's element. Where the host relaxed to a lower state once the guest was taken out, that state is the reference (host_settled_by_eV). The barrier is the path's top over its start, and the top over the element is the sum of those two. Any settling of the glass along the path counts in its top and end. An element's reference is its crystal, relaxed in each functional: hexagonal close-packed Ru. A rate is (kT/h) exp(−barrier/kT), with that prefactor assumed, for a guest that is already at the start. It ignores the hop back, and so is no rate of diffusion. Neighbours lie within 0.45 Å of the sum of the two covalent radii. Charges and volumes are Bader's, and are null where the program warned of unstable basins at or beside the guest, and for Be, whose charges proved erratic. Moments are Hirshfeld's, and in a host that is otherwise no magnet a small one on the cell alone may be an artefact. atoms_near lists those within 3.6 Å of the guest, by their x, y and z from it in Å. band is at the one k-point, and gives each image's distance of the guest from its start in Å, and its energy in eV. Of the other bands, an unfinished one was usually stopped as too high, so its top is no saddle, and one to no well ends under 0.05 eV below its top. band's_warnings are the program's own codes. estimated_change_at_a_relaxed_volume_eV comes from the pressures and the bulk modulus, and isn't included in any value.", "lab_check": "This missed its check. In 16 scored cases in glasses of metals alone, the main method's mean barrier was on average 48% from the measured activation energy of diffusion (Hahn et al., 1987; Dörner and Mehrer, 1991; Sharma et al., 1994; Faupel et al., 2003; Rigoni et al., 2024), and too low in all, where our mark was 20%. So these single hops' barriers and rates shouldn't be taken for those of long-range diffusion. Changes between guests in one glass were off by a mean of 0.18 eV, or 65% of their measured size, and 8 of the 8 over 0.3 eV had the right sign. Ag's mean barrier in CuZr was 32% over a doubtful measurement that we had set aside beforehand. No solution energy was checked.", "known_errors": "Sites differ, so in nitrides and carbides a case's mean solution energy has a standard error of about 0.24 eV (34% of its typical size), and its mean barrier one of 0.23 eV (18%). In other hosts those are 0.16 eV (26%) and 0.18 eV (16%). A missed path leaves a barrier too high, and a missed site leaves a solution energy too high and usually its barrier too low. A settling of the glass that no run exposed counts as binding, and leaves a solution energy too low. The later rounds of the search lowered the first round's top by over 0.1 eV in 161 of 791 voids. In 5% of hops the motion across the top is chiefly the host's, so the barrier of the guest's own step may differ. In 15 cases, a search twice as hard from another seed moved 90 solution energies by a mean of 0.24 eV (31% of their mean size): 22 down and 14 up by over 0.1 eV, and at worst by 2.0. It moved 88 barriers by a mean of 0.29 eV (22% of their mean size): 22 down and 24 up by over 0.1 eV, and at worst by 2.5. It moved those 15 cases' mean barriers by a mean of 0.16 eV (12% of their mean size). Going from the one k-point to the mesh moved 1309 barriers of voids and vacancies by a mean of 0.05 eV (5% of their mean size), and a 3×3×3 mesh then moved 16 voids' barriers by a mean of 0.02 eV (1% of their mean size). VASP's r²SCAN, on the same structures, differed from 23 barriers by a mean of 0.005 eV (0.5% of their mean size). The test of a top's order left 13 voids' barriers unchanged, 12 of them in metallic glasses. Three more, in trial cells of nitrides, gave no comparison, as the repeat found a lower start. No larger cell was tried.", "the_host": {"cells": "3 periodic cells with no surface, chosen from four or five for a low energy and no strong Bragg peak, though so small a cell can be partly ordered or demixed. Learned potentials quenched them from the melt (NEP89, under 1 GPa, at about 100 K/ps; PET-MAD-S 1.6 at about 60 K/ps). The learned PET-MAD-S 1.6 annealed each briefly and kept whichever of 460 or more local disturbances, swaps of unlike atoms among them, lowered it, and r²SCAN relaxed it to about zero stress. Such a glass can still settle further, and a deposited film can be more porous, less pure or crystalline.", "atoms_in_a_cell": {"Ru": 70, "Ta": 30}, "in_r²SCAN_without_spin": {"density_g_cm3": 13.65, "one_cell's_rough_bulk_modulus_GPa": 280, "states_at_the_Fermi_level_per_eV_and_atom": 0.82, "mean_Bader_charges_e": {"Ru": -0.55, "Ta": 1.28}}}, "over_the_voids": {"solution_energy_eV": {"count": 6, "mean": {"r²SCAN": 0.16, "PBEsol": 0.08, "RPBE": 0.11}, "r²SCAN's_range": [-0.43, 0.67], "r²SCAN's_standard_error": 0.21, "methods'_agreement_beyond_0.05_eV": {"on_each_member's_sign": {"agree": 6, "disagree": 0}, "on_each_pair's_order": {"agree": 13, "disagree": 0, "too_close_to_tell": 2}}}, "barrier_eV": {"count": 6, "mean": {"r²SCAN": 1.75, "PBEsol": 1.84, "RPBE": 1.67}, "r²SCAN's_range": [0.56, 2.81], "r²SCAN's_standard_error": 0.33, "methods'_agreement_beyond_0.05_eV": {"on_each_member's_sign": {"agree": 6, "disagree": 0}, "on_each_pair's_order": {"agree": 15, "disagree": 0}}}, "top_over_the_element_eV": {"count": 6, "mean": {"r²SCAN": 1.91, "PBEsol": 1.92, "RPBE": 1.78}, "r²SCAN's_range": [1.13], "r²SCAN's_standard_error": 0.3, "methods'_agreement_beyond_0.05_eV": {"on_each_member's_sign": {"agree": 6, "disagree": 0}, "on_each_pair's_order": {"agree": 14, "disagree": 0, "too_close_to_tell": 1}}}}, "voids": [{"cell": 1, "took_the_site_of_a_host_atom": "Ru", "solution_energy_eV": {"r²SCAN": 0.66, "PBEsol": 0.69, "RPBE": 0.61}, "end_over_start_eV": {"RPBE": 1.58}, "log10_of_the_hop's_rate_per_s": {"100 °C": {"r²SCAN": -18.0, "PBEsol": -19.2, "RPBE": -16.4, "spread": 2.8}, "400 °C": {"r²SCAN": -4.0, "PBEsol": -4.6, "RPBE": -3.1, "spread": 1.5}}, "in_r²SCAN": {"start's_distance_from_the_void_Å": 2.3, "at_the_start": {"neighbours": {"Ru": {"count": 7, "shortest_Å": 2.63, "mean_Å": 2.78}, "Ta": {"count": 6, "shortest_Å": 2.51, "mean_Å": 2.95}}, "charge_e": -0.73, "volume_Å³": 16.5, "moment_μB": 0.0, "atoms_near": "Ta -2.45 -0.42 0.33; Ru 2.62 0.06 0.25; Ru 0.51 -2.36 1.13; Ru -1.35 2.00 1.21; Ta 0.99 2.51 -0.09; Ta -1.29 -0.10 -2.42; Ta 1.26 -1.91 -1.57; Ru 1.60 0.88 -2.10; Ru -0.89 -0.48 2.66; Ru -1.17 -2.50 -0.82; Ru 1.00 1.42 2.35; Ta -2.00 2.55 -1.18; Ta 1.67 -1.02 2.96"}, "host_atoms_displaced_over_1_Å_at_the_start": {"Ru": 2, "Ta": 1}, "rise_in_the_cell's_pressure_on_insertion_GPa": 2.49, "estimated_change_at_a_relaxed_volume_eV": {"solution_energy": -0.11, "barrier": -0.07}, "at_the_top": {"neighbours": {"Ru": {"count": 9, "shortest_Å": 2.39, "mean_Å": 2.78}, "Ta": {"count": 3, "shortest_Å": 2.41, "mean_Å": 2.7}}, "charge_e": -0.47, "volume_Å³": 15.0, "moment_μB": 0.0, "atoms_near": "Ru -1.38 -1.63 1.07; Ta 2.21 -0.35 0.90; Ta -1.19 2.01 -0.71; Ru -1.22 -0.52 -2.19; Ru 1.38 -1.34 -1.88; Ru 0.94 1.18 -2.24; Ru 0.49 1.69 2.07; Ru 0.45 -0.94 2.76; Ru 0.90 -2.81 0.52; Ru -3.00 -0.13 -0.02; Ru 1.88 2.38 -0.21; Ta -1.98 1.40 2.18"}, "moving_most_across_the_top": "the guest", "at_the_end": {"neighbours": {"Ru": {"count": 8, "shortest_Å": 2.44, "mean_Å": 2.79}, "Ta": {"count": 5, "shortest_Å": 2.61, "mean_Å": 2.87}}, "charge_e": -0.48, "volume_Å³": 15.5, "moment_μB": 0.0}, "jump_Å": 3.71, "neighbours_left_behind": 9, "other_atoms_that_moved_over_1_Å": ["Ru 1.6", "Ru 1.4", "Ru 1.2", "Ru 1.0", "Ru 1.0"], "band": [[0.0, 0.0], [0.9, 0.96], [1.6, 1.19], [1.8, 0.88], [2.2, 1.44], [2.7, 2.11], [3.1, 2.02], [3.8, 1.48], [3.4, 1.14], [3.7, 1.58], [3.7, 1.69]], "band's_warnings": ["neb_end_point"], "other_bands'_tops_eV": ["2.44", "2.44", "2.61 (unfinished)", "2.72 (unfinished)", "2.92 (unfinished)"], "moved_with_spin": false, "rise_in_the_cell's_pressure_from_start_to_top_GPa": 0.69}}, {"cell": 1, "took_the_site_of_a_host_atom": "Ru", "solution_energy_eV": {"r²SCAN": 0.67, "PBEsol": 0.69, "RPBE": 0.61}, "barrier_eV": {"r²SCAN": 1.26, "PBEsol": 1.31, "RPBE": 1.18}, "top_over_the_element_eV": {"r²SCAN": 1.93, "PBEsol": 2.0, "RPBE": 1.79}, "end_over_start_eV": {"r²SCAN": 0.48, "PBEsol": 0.51, "RPBE": 0.45}, "log10_of_the_hop's_rate_per_s": {"100 °C": {"r²SCAN": -4.2, "PBEsol": -4.8, "RPBE": -3.1, "spread": 1.7}, "400 °C": {"r²SCAN": 3.7, "PBEsol": 3.4, "RPBE": 4.3, "spread": 0.9}}, "in_r²SCAN": {"start's_distance_from_the_void_Å": 1.9, "at_the_start": {"neighbours": {"Ru": {"count": 9, "shortest_Å": 2.64, "mean_Å": 2.86}, "Ta": {"count": 4, "shortest_Å": 2.62, "mean_Å": 2.82}}, "charge_e": -0.55, "volume_Å³": 16.6, "moment_μB": 0.0, "atoms_near": "Ta -0.52 -1.68 -1.93; Ru 0.78 1.32 2.14; Ru 1.16 -1.31 2.02; Ru -1.65 1.87 1.02; Ru -1.92 -1.90 0.50; Ta 0.55 2.69 -0.30; Ru -2.69 0.07 -0.96; Ta 2.74 0.48 0.68; Ru -1.19 -0.45 2.58; Ru -0.61 1.19 -2.55; Ta 1.96 0.66 -2.25; Ru 0.80 -3.09 0.16; Ru 2.11 -1.80 -1.65"}, "host_atoms_displaced_over_1_Å_at_the_start": {"Ru": 2, "Ta": 1}, "rise_in_the_cell's_pressure_on_insertion_GPa": 2.49, "estimated_change_at_a_relaxed_volume_eV": {"solution_energy": -0.11, "barrier": -0.05}, "at_the_top": {"neighbours": {"Ru": {"count": 7, "shortest_Å": 2.45, "mean_Å": 2.67}, "Ta": {"count": 4, "shortest_Å": 2.72, "mean_Å": 2.99}}, "charge_e": -0.36, "volume_Å³": 16.1, "moment_μB": 0.0}, "moving_most_across_the_top": "Ru, 2.7 Å from the guest", "at_the_end": {"neighbours": {"Ru": {"count": 9, "shortest_Å": 2.54, "mean_Å": 2.81}, "Ta": {"count": 3, "shortest_Å": 2.69, "mean_Å": 2.79}}, "charge_e": -0.43, "volume_Å³": 16.1, "moment_μB": 0.0}, "jump_Å": 2.05, "neighbours_left_behind": 5, "other_atoms_that_moved_over_1_Å": ["Ru 2.4", "Ta 2.1", "Ru 1.7", "Ta 1.4", "Ru 1.4"], "band": [[0.0, 0.0], [0.1, 0.02], [0.1, 0.12], [0.2, 0.46], [0.5, 0.89], [1.1, 1.31], [1.5], [1.7, 1.28], [1.9, 0.86], [2.0, 0.59], [2.0, 0.44]], "other_bands'_tops_eV": ["1.46", "2.80", "2.88 (unfinished)"], "moved_with_spin": false, "rise_in_the_cell's_pressure_from_start_to_top_GPa": 0.55}}, {"cell": 2, "solution_energy_eV": {"r²SCAN": -0.26, "PBEsol": -0.35, "RPBE": -0.27}, "barrier_eV": {"r²SCAN": 2.03, "PBEsol": 2.11, "RPBE": 1.88}, "top_over_the_element_eV": {"PBEsol": 1.76, "RPBE": 1.61}, "end_over_start_eV": {"r²SCAN": 1.72, "PBEsol": 1.83, "RPBE": 1.6}, "log10_of_the_hop's_rate_per_s": {"100 °C": {"r²SCAN": -14.6, "PBEsol": -15.6, "RPBE": -12.5, "spread": 3.1}, "400 °C": {"r²SCAN": -2.1, "PBEsol": -2.6, "RPBE": -0.9, "spread": 1.7}}, "in_r²SCAN": {"start's_distance_from_the_void_Å": 0.7, "at_the_start": {"neighbours": {"Ru": {"count": 6, "shortest_Å": 2.58, "mean_Å": 2.71}, "Ta": {"count": 5, "shortest_Å": 2.45, "mean_Å": 2.72}}, "charge_e": -0.77, "volume_Å³": 15.9, "moment_μB": 0.0, "atoms_near": "Ta 1.79 0.32 1.65; Ru -1.67 0.82 -1.79; Ta -1.52 -1.97 -0.84; Ru 0.49 -1.17 -2.30; Ta -0.98 -1.32 2.06; Ru 0.73 -2.52 0.36; Ru -2.47 0.66 0.78; Ta 1.92 1.39 -1.33; Ru 0.12 2.74 -0.07; Ru 2.71 -1.12 -0.65; Ta -0.73 2.11 2.28"}, "host_atoms_displaced_over_1_Å_at_the_start": {"Ru": 1}, "rise_in_the_cell's_pressure_on_insertion_GPa": 2.12, "estimated_change_at_a_relaxed_volume_eV": {"solution_energy": -0.08, "barrier": -0.1}, "at_the_top": {"neighbours": {"Ru": {"count": 5, "shortest_Å": 2.46, "mean_Å": 2.6}, "Ta": {"count": 5, "shortest_Å": 2.56, "mean_Å": 2.87}}, "charge_e": -0.61, "volume_Å³": 16.6, "moment_μB": 0.0}, "moving_most_across_the_top": "the guest", "at_the_end": {"neighbours": {"Ru": {"count": 6, "shortest_Å": 2.58, "mean_Å": 2.73}, "Ta": {"count": 5, "shortest_Å": 2.49, "mean_Å": 2.67}}, "charge_e": -0.78, "volume_Å³": 15.9, "moment_μB": 0.0}, "jump_Å": 2.25, "neighbours_left_behind": 5, "other_atoms_that_moved_over_1_Å": ["Ta 1.9", "Ru 1.2"], "band": [[0.0, 0.0], [0.2, 0.59], [0.6, 1.59], [1.4, 2.04], [1.8, 1.98], [2.2, 2.02], [2.2, 1.79]], "other_bands'_tops_eV": ["2.11", "2.31", "2.75 (unfinished)", "3.11 (unfinished)", "3.15 (unfinished)"], "moved_with_spin": false, "rise_in_the_cell's_pressure_from_start_to_top_GPa": 1.08}}, {"cell": 2, "took_the_site_of_a_host_atom": "Ru", "solution_energy_eV": {"r²SCAN": -0.26, "PBEsol": -0.35, "RPBE": -0.27}, "barrier_eV": {"r²SCAN": 2.81, "PBEsol": 2.94, "RPBE": 2.67}, "top_over_the_element_eV": {"r²SCAN": 2.56, "PBEsol": 2.59, "RPBE": 2.4}, "end_over_start_eV": {"r²SCAN": 0.0, "PBEsol": 0.0, "RPBE": 0.0}, "log10_of_the_hop's_rate_per_s": {"100 °C": {"r²SCAN": -25.1, "PBEsol": -26.9, "RPBE": -23.2, "spread": 3.7}, "400 °C": {"r²SCAN": -7.9, "PBEsol": -8.9, "RPBE": -6.8, "spread": 2.1}}, "in_r²SCAN": {"start's_distance_from_the_void_Å": 1.7, "at_the_start": {"neighbours": {"Ru": {"count": 9, "shortest_Å": 2.45, "mean_Å": 2.74}, "Ta": {"count": 3, "shortest_Å": 2.66, "mean_Å": 2.86}}, "charge_e": -0.31, "volume_Å³": 15.3, "moment_μB": 0.0}, "host_atoms_displaced_over_1_Å_at_the_start": {"Ru": 2}, "rise_in_the_cell's_pressure_on_insertion_GPa": 2.12, "estimated_change_at_a_relaxed_volume_eV": {"solution_energy": -0.08, "barrier": -0.08}, "at_the_top": {"neighbours": {"Ru": {"count": 9, "shortest_Å": 2.25, "mean_Å": 2.74}, "Ta": {"count": 2, "shortest_Å": 2.66, "mean_Å": 2.8}}, "charge_e": -0.23, "volume_Å³": 14.7, "moment_μB": 0.0}, "moving_most_across_the_top": "Ru, 2.3 Å from the guest", "at_the_end": {"neighbours": {"Ru": {"count": 7, "shortest_Å": 2.53, "mean_Å": 2.79}, "Ta": {"count": 5, "shortest_Å": 2.46, "mean_Å": 2.81}}, "charge_e": -0.63, "volume_Å³": 16.0, "moment_μB": 0.0}, "jump_Å": 2.74, "neighbours_left_behind": 7, "other_atoms_that_moved_over_1_Å": ["Ru 2.7"], "band": [[0.0, 0.0], [0.1, 0.57], [0.6, 1.4], [1.1, 2.7], [1.3, 2.89], [1.4, 2.79], [1.4, 2.63], [1.5, 2.06], [1.4, 1.84], [2.2, 1.02], [2.7, 0.0]], "other_bands'_tops_eV": ["2.90", "3.03", "3.50 (unfinished)", "3.99 (unfinished)"], "moved_with_spin": false, "rise_in_the_cell's_pressure_from_start_to_top_GPa": 0.88}}, {"cell": 3, "doubts": ["Some of these results are doubtful; see the notes after them."], "solution_energy_eV": {"r²SCAN": 0.57, "PBEsol": 0.29, "RPBE": 0.44}, "barrier_eV": {"r²SCAN": 0.56, "PBEsol": 0.6, "RPBE": 0.55}, "top_over_the_element_eV": {"r²SCAN": 1.13, "PBEsol": 0.89, "RPBE": 0.99}, "end_over_start_eV": {"r²SCAN": 0.4, "PBEsol": 0.5, "RPBE": 0.42}, "log10_of_the_hop's_rate_per_s": {"100 °C": {"r²SCAN": 5.4, "PBEsol": 4.8, "RPBE": 5.5, "spread": 0.7}, "400 °C": {"r²SCAN": 9.0, "PBEsol": 8.7, "RPBE": 9.0, "spread": 0.3}}, "in_r²SCAN": {"start's_distance_from_the_void_Å": 2.6, "at_the_start": {"neighbours": {"Ru": {"count": 8, "shortest_Å": 2.49, "mean_Å": 2.69}, "Ta": {"count": 3, "shortest_Å": 2.5, "mean_Å": 2.64}}, "charge_e": -0.58, "volume_Å³": 15.1, "moment_μB": 0.0, "atoms_near": "Ru -1.34 -1.98 -0.67; Ta 2.48 0.15 0.18; Ru 0.45 0.59 2.42; Ru 0.73 -1.04 -2.23; Ru -1.87 -0.87 1.53; Ta -1.76 1.88 0.37; Ru -1.72 0.48 -1.91; Ru 1.22 2.43 0.67; Ta 0.62 2.07 -1.84; Ru 1.13 -2.74 -0.23; Ru 0.67 -1.87 2.23"}, "host_atoms_displaced_over_1_Å_at_the_start": {"Ru": 8, "Ta": 4}, "rise_in_the_cell's_pressure_on_insertion_GPa": 2.5, "estimated_change_at_a_relaxed_volume_eV": {"solution_energy": -0.11, "barrier": 0.01}, "at_the_top": {"neighbours": {"Ru": {"count": 6, "shortest_Å": 2.44, "mean_Å": 2.71}, "Ta": {"count": 4, "shortest_Å": 2.4, "mean_Å": 2.74}}, "charge_e": -0.64, "volume_Å³": 16.4, "moment_μB": 0.0}, "moving_most_across_the_top": "Ru, 5.3 Å from the guest", "at_the_end": {"neighbours": {"Ru": {"count": 7, "shortest_Å": 2.43, "mean_Å": 2.79}, "Ta": {"count": 4, "shortest_Å": 2.4, "mean_Å": 2.79}}, "charge_e": -0.59, "volume_Å³": 16.6, "moment_μB": 0.0}, "jump_Å": 2.14, "neighbours_left_behind": 4, "other_atoms_that_moved_over_1_Å": ["Ru 1.3", "Ta 1.2", "Ru 1.2"], "band": [[0.0, 0.0], [0.1, 0.14], [0.5, 0.44], [1.1, 0.23], [1.3, 0.23], [1.5, 0.23], [1.9, 0.27], [2.0, 0.33], [2.0, 0.38], [2.0, 0.55], [2.1, 0.38]], "other_bands'_tops_eV": ["0.66", "0.74", "2.16 (unfinished)", "2.25 (unfinished)"], "moved_with_spin": false, "rise_in_the_cell's_pressure_from_start_to_top_GPa": -0.14}, "notes_on_the_results": {"doubts": ["The motion across the top is chiefly that of other atoms, so the barrier of the hopping atom's own step may differ."]}}, {"cell": 3, "solution_energy_eV": {"r²SCAN": -0.43, "PBEsol": -0.5, "RPBE": -0.43}, "barrier_eV": {"r²SCAN": 1.56, "PBEsol": 1.73, "RPBE": 1.54}, "top_over_the_element_eV": {"r²SCAN": 1.14, "PBEsol": 1.23, "RPBE": 1.11}, "end_over_start_eV": {"r²SCAN": 0.92, "PBEsol": 1.08, "RPBE": 0.92}, "log10_of_the_hop's_rate_per_s": {"100 °C": {"r²SCAN": -8.2, "PBEsol": -10.5, "RPBE": -8.0, "spread": 2.5}, "400 °C": {"r²SCAN": 1.5, "PBEsol": 0.2, "RPBE": 1.6, "spread": 1.4}}, "host_settled_by_eV": {"r²SCAN": 0.26}, "in_r²SCAN": {"start's_distance_from_the_void_Å": 0.5, "at_the_start": {"neighbours": {"Ru": {"count": 6, "shortest_Å": 2.49, "mean_Å": 2.69}, "Ta": {"count": 4, "shortest_Å": 2.46, "mean_Å": 2.67}}, "charge_e": -0.66, "volume_Å³": 15.8, "moment_μB": 0.0, "atoms_near": "Ta -1.30 0.40 -2.05; Ru 0.25 1.97 1.50; Ta -1.61 -1.97 -0.33; Ru -1.97 0.24 1.68; Ru 1.39 -0.75 -2.08; Ru 1.22 -2.32 0.25; Ru 2.47 0.98 0.47; Ta 0.70 -0.62 2.57; Ta 0.66 2.63 -1.06; Ru -2.00 2.41 -0.25; Ru -0.78 -2.70 2.08"}, "host_atoms_displaced_over_1_Å_at_the_start": {"Ru": 6}, "rise_in_the_cell's_pressure_on_insertion_GPa": 1.82, "estimated_change_at_a_relaxed_volume_eV": {"solution_energy": -0.06, "barrier": -0.07}, "at_the_top": {"neighbours": {"Ru": {"count": 7, "shortest_Å": 2.44, "mean_Å": 2.74}, "Ta": {"count": 5, "shortest_Å": 2.66, "mean_Å": 2.98}}, "charge_e": -0.51, "volume_Å³": 16.5, "moment_μB": 0.0, "atoms_near": "Ru 0.08 -1.46 -1.96; Ru 0.82 1.67 1.68; Ru -1.59 1.61 1.12; Ru 0.00 -2.58 0.38; Ta 1.97 0.75 -1.63; Ta -0.56 -0.78 2.63; Ru 2.34 -1.60 -0.21; Ta -0.65 2.69 -1.04; Ru 1.96 -0.87 2.12; Ta -2.64 0.43 -1.44; Ru -0.65 1.14 -3.00; Ta -2.73 -2.07 -0.17"}, "moving_most_across_the_top": "Ru, 2.5 Å from the guest", "at_the_end": {"neighbours": {"Ru": {"count": 8, "shortest_Å": 2.53, "mean_Å": 2.8}, "Ta": {"count": 4, "shortest_Å": 2.63, "mean_Å": 2.81}}, "charge_e": -0.49, "volume_Å³": 15.9, "moment_μB": 0.0}, "jump_Å": 2.56, "neighbours_left_behind": 4, "other_atoms_that_moved_over_1_Å": ["Ru 2.6", "Ru 1.1"], "band": [[0.0, 0.0], [0.4, 0.19], [0.8, 1.01], [1.2, 1.52], [1.6, 1.22], [2.1, 1.15], [2.5, 0.51], [2.5, 0.12], [2.5, 0.4], [2.6, 0.77], [2.6, 0.87]], "band's_warnings": ["neb_end_point"], "other_bands'_tops_eV": ["2.04", "1.94 (unfinished)", "2.16 (unfinished)", "2.34 (unfinished)"], "moved_with_spin": false, "rise_in_the_cell's_pressure_from_start_to_top_GPa": 0.92}}], "run_times": ["a search for paths on the learned potential PET-MAD-S 1.6 (101 atoms): 4,047 s on 16 vCPUs (Intel Xeon).", "r²SCAN relaxations and elastic bands in our DFT code, for a guest in a void, 13 runs (101 atoms): 51 to 181 s each on one H200.", "searches for saddles and their ends with a learned potential, and not DFT, 6 runs (101 atoms): 38 to 107 s each on one shared H100.", "searches for lower electronic states, and single points in r²SCAN, PBEsol and RPBE, in our DFT code, 9 runs (100 to 101 atoms): 44 to 154 s each on one H200.", "a search for paths on the learned potential PET-MAD-S 1.6 (101 atoms): 2,944 s on 4 vCPUs (AMD EPYC).", "r²SCAN relaxation of an element's crystal in our DFT code (2 atoms): 12 s on 8 vCPUs (AMD EPYC).", "PBEsol relaxation of an element's crystal in our DFT code (2 atoms): 9 s on 8 vCPUs (AMD EPYC).", "RPBE relaxation of an element's crystal in our DFT code (2 atoms): 8 s on 8 vCPUs (AMD EPYC).", "searches for lower electronic states, and single points in r²SCAN, PBEsol and RPBE, in our DFT code (100 atoms): 60 s on one H100."]}